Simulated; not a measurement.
{"formula": "Ba4Mg(CN2)4F2", "space_group": "P2_1/c", "property": "orbital make-up of the electronic states", "method": {"name": "r²SCAN, with Löwdin's projections of the states", "program": "our DFT code", "known_error": "In our tests on 61 crystals, our DFT code and VASP agreed within 0.05 eV on a centre and 1 point on a share nine times in ten, but another choice of orbitals often changes a share by 10 to 60% of itself, and typically moves a centre by 0.1 eV, or by 0.3 for an early metal's d and 0.7 for a metal's p."}, "notes": ["Our DFT code projects the states on free atoms' orbitals, made orthogonal by Löwdin's method, and our own script averages over energy, so counts and shares are approximate.", "A shell's centre is the mean energy of the middle 80% of its filled states, over all its element's atoms, and its marks are the means around their 10% and 90% points. Its count includes its share of the bonds, so a formally empty shell has one too.", "What a shell has below the lowest energy that is counted, as in the 2s bands of N, O and F, is left out, so its count can be short.", "Energies are from the valence-band top, and states are counted down to −12 eV, or −17 for Ba 5p. A shell may have gaps between its marks, so its centre is a mean and needn't be a level. Weight in a distant band can pull a mark far out, and the centre too.", "The shares of the highest filled and the lowest empty state are means over any states that are degenerate with them. Those within 0.3 eV can differ, since a flatter band nearby can outweigh that state.", "The rest of the states lies in shells that aren't named, such as most elements' outer s, or in no orbital, as between the atoms. Most metals' empty p shells aren't projected on, so their neighbours' counts and shares take in part of that weight.", "The empty d shell of Ba is projected on for the shares, and not for the counts.", "The d shell of Ba is wide enough to take in part of the neighbours' states, so its weight in the filled states can be too high.", "These states are calculated without spin–orbit coupling, which would split Ba 5p.", "The remaining notes are on the crystal's structure and ground state.", "The gap in r²SCAN is typically 20 to 30% too narrow, by our tests."], "values": {"filled_shells": {"Ba 5p": {"electrons_per_atom": 5.9, "centre_eV": -11.61, "lower_mark_eV": -11.9, "upper_mark_eV": -10.4}, "C 2p": {"electrons_per_atom": 2.0, "centre_eV": -4.79, "lower_mark_eV": -5.9, "upper_mark_eV": -4.0}, "N 2p": {"electrons_per_atom": 4.1, "centre_eV": -3.03, "lower_mark_eV": -5.9, "upper_mark_eV": -0.4}, "F 2p": {"electrons_per_atom": 5.8, "centre_eV": -3.85, "lower_mark_eV": -4.8, "upper_mark_eV": -3.5}}, "shares_within_0.3_eV_of_the_valence_band_top_percent": {"N 2p": 93, "Ba 5d": 4, "F 2p": 1, "the rest": 3}, "shares_within_0.3_eV_of_the_conduction_band_bottom_percent": {"Ba 5d": 54, "N 2p": 17, "C 2p": 15, "F 2p": 1, "the rest": 13}, "shares_of_the_highest_filled_state_percent": {"N 2p": 94, "Ba 5d": 3, "the rest": 3}, "shares_of_the_lowest_empty_state_percent": {"Ba 5d": 53, "N 2p": 16, "C 2p": 14, "F 2p": 2, "the rest": 16}}, "structure": {"cell": {"a": 8.393, "b": 8.571, "c": 8.431, "beta": 109.19}, "sites": [["Ba", "4e", 0.2571, 0.1731, 0.7578], ["Ba", "4e", 0.2884, 0.6673, 0.9124], ["Mg", "2a", 0, 0, 0], ["C", "4e", 0.0068, 0.6439, 0.1446], ["C", "4e", 0.4242, 0.0552, 0.1597], ["N", "4e", 0.0014, 0.0427, 0.2555], ["N", "4e", 0.0136, 0.7481, 0.0473], ["N", "4e", 0.2821, 0.0024, 0.0897], ["N", "4e", 0.4362, 0.6122, 0.2674], ["F", "4e", 0.3707, 0.1298, 0.4981]], "relaxed_in": "r²SCAN", "starting_structure": "a calculated one from the Materials Project"}, "ground_state": {"method": "r²SCAN", "program": "our DFT code", "energy_above_hull_meV_per_atom": 0, "magnetic_order": "none"}, "notes_on_the_results": {"notes": ["The highest energy at which Ba 5p holds most of the states is −11.33 eV, and the next band begins 4.10 eV above that."]}, "run_times": {"this_property": ["Our DFT code, r²SCAN single point with density of states, 2 runs (38 atoms, 48 k-points, 7×7×7 k-mesh for the density of states): 81 s to 1.7 min each on 16 vCPUs (AMD EPYC).", "Of these, the runs added for the analysis of the shells (methods run: r²SCAN) used 28 vCPU-minutes.", "Of these, the runs added for the analysis of the band edges (methods run: r²SCAN) used 22 vCPU-minutes.", "A calculation may also rest on runs that weren't added for it."]}}